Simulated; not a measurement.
{"formula": "Rb3Hg2F7", "space_group": "I4/mmm", "property": "orbital make-up of the electronic states", "method": {"name": "r²SCAN, with Löwdin's projections of the states", "program": "our DFT code", "known_error": "In our tests on 61 crystals, our DFT code and VASP agreed within 0.05 eV on a centre and 1 point on a share nine times in ten, but another choice of orbitals often changes a share by 10 to 60% of itself, and typically moves a centre by 0.1 eV, or by 0.3 for an early metal's d and 0.7 for a metal's p."}, "notes": ["Our DFT code projects the states on free atoms' orbitals, made orthogonal by Löwdin's method, and our own script averages over energy, so counts and shares are approximate.", "A shell's centre is the mean energy of the middle 80% of its filled states, over all its element's atoms, and its marks are the means around their 10% and 90% points. Its count includes its share of the bonds, so a formally empty shell has one too.", "What a shell has below the lowest energy that is counted, as in the 2s bands of N, O and F, is left out, so its count can be short.", "Energies are from the valence-band top, and states are counted down to −12 eV, or −17 for Rb 4p and Hg 5d. A shell may have gaps between its marks, so its centre is a mean and needn't be a level. Weight in a distant band can pull a mark far out, and the centre too.", "The shares of the highest filled and the lowest empty state are means over any states that are degenerate with them. Those within 0.3 eV can differ, since a flatter band nearby can outweigh that state.", "These states are calculated without spin–orbit coupling, which would split Hg 5d and Rb 4p.", "The remaining notes are on the crystal's structure and ground state.", "The gap of a halide in r²SCAN is typically 25 to 35% too narrow, by our tests.", "With spin–orbit coupling a gap in r²SCAN is usually too narrow, so it needn't be nearer the real one than the gap without."], "caution": "Some of these results are doubtful; see the notes after them.", "structure": {"cell": {"a": 4.569, "c": 22.638}, "sites": [["Rb", "2a", 0, 0, 0], ["Rb", "4e", 0, 0, 0.1817], ["Hg", "4e", 0, 0, 0.3999], ["F", "2b", 0, 0, 0.5], ["F", "4e", 0, 0, 0.3011], ["F", "8g", 0, 0.5, 0.0961]], "relaxed_in": "r²SCAN", "starting_structure": "a calculated one, made by putting other elements into a structure from the Materials Project or the Crystallography Open Database and relaxing it with the learned potential PET-OMat"}, "values": {"filled_shells": {"Rb 4p": {"electrons_per_atom": 6.0, "centre_eV": -8.99, "lower_mark_eV": -9.1, "upper_mark_eV": -8.9}, "Hg 5d": {"electrons_per_atom": 9.9, "centre_eV": -4.36, "lower_mark_eV": -5.8, "upper_mark_eV": -1.5}, "F 2p": {"electrons_per_atom": 5.8, "centre_eV": -2.68, "lower_mark_eV": -5.1, "upper_mark_eV": -1.6}}, "shares_within_0.3_eV_of_the_valence_band_top_percent": {"F 2p": 62, "Hg 5d": 36, "the rest": 1}, "shares_within_0.3_eV_of_the_conduction_band_bottom_percent": {"F 2p": 12, "Hg 5d": 1, "the rest": 88}, "shares_of_the_highest_filled_state_percent": {"F 2p": 62, "Hg 5d": 38}, "shares_of_the_lowest_empty_state_percent": {"F 2p": 9, "Hg 5d": 1, "the rest": 90}}, "ground_state": {"method": "r²SCAN", "program": "our DFT code", "energy_above_hull_meV_per_atom": 4, "magnetic_order": "none"}, "notes_on_the_results": {"notes": ["The highest energy at which Rb 4p holds most of the states is −8.82 eV, and the next band begins 2.50 eV above that.", "The rest of the states lies in shells that aren't named, such as most elements' outer s, or in no orbital, as between the atoms. At the conduction-band bottom it is so large that the named shells are a poor description. Most metals' empty p shells aren't projected on, so their neighbours' counts and shares take in part of that weight."]}, "run_times": {"this_property": ["Our DFT code, r²SCAN single point with density of states (12 atoms, 6×6×6 k-mesh, 13×13×13 k-mesh for the density of states): 13 s on 16 vCPUs (AMD EPYC)."]}}